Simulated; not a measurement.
{"material": "VPd₂ on diamond(110)", "family": "contacts to diamond", "design": {"semiconductor": "diamond", "face": "(110)", "contact": "VPd2", "termination": null}, "name": "VPd₂ on diamond(110)", "semiconductor": "diamond", "semiconductor_face": "(110)", "contact": "VPd2", "contact_structure": "relaxed from COD 1523676", "contact_space_group": "Immm", "spin": "none, so any magnetic order is left out", "terminating_element": null, "segregated_element": null, "method": "Periodic cells of alternating semiconductor and contact, each with two interfaces and its own orientation of the contact, which takes the strain. The learned potential PET-MAD chose each cell's endings and arrangement. Our DFT code then relaxed all but the semiconductor's middle in r²SCAN (PAW, 480 eV). A barrier joins r²SCAN's Fermi level to the bulk's HSE06 band edges through the electrostatic potential in that middle, with spin–orbit coupling in the valence edge. It and the interface energy are means of the cell's two interfaces. The interface energy is against the bulk semiconductor and the strained contact, whose strain energy is the learned potential's, at the chemical potentials given, which are in the middle of any range that is left free, and against the pure element for any added atoms. That with no reservoir has each cell at the potentials that favour it least, of those that the two crystals allow. A relaxation has settled once its forces are under 0.12 eV/Å and the next step promises under 0.03 eV, or once they are under 0.35 eV/Å and two steps have gained under 0.03 eV.", "check_against_measurements": {"summary": "This method failed its comparison with measurements on such contacts. Against published hole barriers of 38 contacts on bare or terminated diamond, it was 0.62 eV off (root mean square), and 0.31 eV too high on average. The difference between two contacts or terminations was 0.66 eV off, which ties with the 0.67 eV of predicting none. Compounds and interface energies are unchecked. That comparison came before terminated faces were made to keep their order, and a rerun of most of those cases was no better. The calculated gap is 5.30 eV, against a measured 5.47 (as quoted by Baumann and Nemanich, Journal of Applied Physics 83, 2072, 1998). So these values are this method's, and aren't known to be a real contact's.", "properties": {}}, "notes": ["with one cell, the barrier is that of the arrangement found, and another search could give a different one", "every interface is clean and at 0 K; the search lets the outer 3 to 4 Å of each crystal mix, which for a reactive metal can take up most or all of the contact, as that may be only 11 Å thick", "the search is short and can miss the lowest arrangement, and the barriers have no image lowering or band bending", "the k-mesh is shifted to leave out the zone's centre, so states at a band's very edge aren't sampled; a negative barrier means that the Fermi level lies in the band, and its size is rough", "VASP supplied the band edges' small steps from the k-mesh to the true extrema, and the spin–orbit shift"], "electron_barrier_eV": 4.01, "hole_barrier_eV": 1.29, "hse06_band_gap_eV": 5.3, "interface_energy_J_per_m2": 3.83, "interface_energy_with_no_reservoir_J_per_m2": 3.83, "values_are": "means over the cells", "cells_without_a_result": 0, "barrier_standard_error_eV": 0.14, "barrier_standard_error_is": "from the 0.14 eV by which such a contact's cells usually scatter", "chemical_potentials_against_the_elements_eV": {"C": 0.0, "V": -0.42, "Pd": -0.21}, "cells": [{"contact_face": "(103)", "contact_strains_percent": [3.3, -0.9], "area_angstrom2": 44.8, "formula": "C120Pd28V14", "electron_barrier_eV": 4.01, "hole_barrier_eV": 1.29, "interface_energy_J_per_m2": 3.83, "k_mesh": [4, 4, 1], "largest_force_eV_per_angstrom": 0.173, "relaxation_settled": true, "thickest_mixed_layer_angstrom": 0.0, "contact_atoms": 42, "contact_atoms_over_3.6_angstrom_from_the_semiconductors": 30, "structure_from_the_learned_potential": {"lattice_angstrom": [[-5.035, 3.561, 0.0], [-2.518, -7.121, 0.0], [-0.428, -2.22, 28.919]], "species": ["V", "V", "Pd", "Pd", "Pd", "Pd", "Pd", "V", "Pd", "Pd", "V", "Pd", "C", "C", "C", "C", "C", "C", "C", "C", "C", "C", "C", "C", "C", "C", "C", "C", "C", "C", "C", "C", "C", "C", "C", "C", "C", "C", "C", "C", "C", "C", "C", "C", "C", "C", "C", "C", "C", "C", "C", "C", "C", "C", "C", "C", "C", "C", "C", "C", "C", "C", "C", "C", "C", "C", "C", "C", "C", "C", "C", "C", "C", "C", "C", "C", "C", "C", "C", "C", "C", "C", "C", "C", "C", "C", "C", "C", "C", "C", "C", "C", "C", "C", "C", "C", "C", "C", "C", "C", "C", "C", "C", "C", "C", "C", "C", "C", "C", "C", "C", "C", "C", "C", "C", "C", "C", "C", "C", "C", "C", "C", "C", "C", "C", "C", "C", "C", "C", "C", "C", "C", "Pd", "Pd", "V", "Pd", "V", "Pd", "Pd", "Pd", "Pd", "Pd", "V", "V", "Pd", "Pd", "V", "V", "Pd", "Pd", "Pd", "Pd", "V", "V", "Pd", "Pd", "Pd", "Pd", "V", "V", "Pd", "Pd"], "cartesian_positions_angstrom": [[-2.887, -0.43, -10.72], [-4.165, -4.029, -10.7], [-5.312, -1.626, -10.658], [-4.045, 1.916, -10.62], [-1.577, -2.796, -10.604], [-2.82, -6.38, -10.558], [-3.448, -2.31, -8.829], [-2.152, -4.603, -8.793], [-2.159, 1.302, -8.758], [-4.723, 0.217, -8.637], [-1.114, -1.091, -8.631], [-5.923, -3.367, -8.611], [-6.282, -1.739, -6.924], [-3.792, -5.252, -6.9], [-5.019, -0.915, -6.888], [-5.083, -4.486, -6.881], [-2.516, -4.464, -6.869], [-3.752, -1.708, -6.867], [-3.805, 1.791, -6.865], [-2.472, -0.94, -6.857], [-5.053, 2.606, -6.863], [-1.258, -1.742, -6.784], [-1.261, 0.891, -5.693], [-3.778, -2.682, -5.684], [-6.295, -2.666, -5.681], [-5.05, -3.533, -5.677], [-2.514, -7.094, -5.686], [-2.506, 0.028, -5.672], [-3.778, 0.859, -5.665], [-2.521, -3.548, -5.655], [-5.034, -0.001, -5.651], [-1.256, -2.709, -5.648], [-5.04, -4.451, -4.408], [-3.776, -5.33, -4.412], [-5.036, 2.68, -4.408], [-6.296, -1.77, -4.409], [-2.515, -0.888, -4.411], [-5.031, -0.896, -4.395], [-3.773, -1.776, -4.404], [-2.52, -4.448, -4.4], [-3.78, 1.788, -4.404], [-1.258, -1.777, -4.401], [-2.518, 0.0, -3.147], [-3.777, -2.67, -3.147], [-5.036, -3.561, -3.147], [-3.777, 0.89, -3.147], [0.0, 0.0, -3.147], [-1.259, -2.67, -3.147], [-2.518, -3.561, -3.147], [-1.259, 0.89, -3.147], [-5.036, 0.0, -3.147], [-6.294, -2.67, -3.147], [-3.777, -5.341, -1.888], [-2.518, -0.89, -1.888], [-3.777, -1.78, -1.888], [-5.036, -4.451, -1.888], [-6.294, -1.78, -1.888], [-5.036, 2.67, -1.888], [-1.259, -1.78, -1.888], [-2.518, -4.451, -1.888], [-3.777, 1.78, -1.888], [-5.036, -0.89, -1.888], [-2.518, -3.561, -0.629], [-1.259, 0.89, -0.629], [-2.518, 0.0, -0.629], [-3.777, -2.67, -0.629], [-5.036, 0.0, -0.629], [-6.294, -2.67, -0.629], [0.0, 0.0, -0.629], [-1.259, -2.67, -0.629], [-5.036, -3.561, -0.629], [-3.777, 0.89, -0.629], [-1.259, -1.78, 0.629], [-2.518, -4.451, 0.629], [-3.777, -5.341, 0.629], [-2.518, -0.89, 0.629], [-3.777, 1.78, 0.629], [-5.036, -0.89, 0.629], [-6.294, -1.78, 0.629], [-5.036, 2.67, 0.629], [-3.777, -1.78, 0.629], [-5.036, -4.451, 0.629], [0.0, 0.0, 1.888], [-1.259, -2.67, 1.888], [-2.518, -3.561, 1.888], [-1.259, 0.89, 1.888], [-5.036, -3.561, 1.888], [-3.777, 0.89, 1.888], [-5.036, 0.0, 1.888], [-6.294, -2.67, 1.888], [-2.518, 0.0, 1.888], [-3.777, -2.67, 1.888], [-6.294, -1.78, 3.147], [-5.036, 2.67, 3.147], [-1.259, -1.78, 3.147], [-2.518, -4.451, 3.147], [-3.777, -1.78, 3.147], [-5.036, -4.451, 3.147], [-3.777, 1.78, 3.147], [-5.036, -0.89, 3.147], [-3.777, -5.341, 3.147], [-2.518, -0.89, 3.147], [-3.772, -2.67, 4.41], [-5.026, -3.564, 4.407], [-1.264, -2.663, 4.401], [0.002, 0.003, 4.402], [-2.522, 0.012, 4.406], [-1.257, 0.891, 4.407], [-3.784, 0.892, 4.408], [-6.287, -2.678, 4.413], [-5.045, 0.002, 4.409], [-2.516, -3.563, 4.417], [-1.271, -1.749, 5.662], [-5.026, -4.489, 5.674], [-5.037, 2.662, 5.667], [-3.765, -5.336, 5.675], [-3.785, -1.747, 5.682], [-2.527, -0.884, 5.672], [-3.78, 1.79, 5.682], [-5.048, -0.901, 5.683], [-2.513, -4.471, 5.695], [-6.29, -1.775, 5.693], [-1.271, -2.696, 6.827], [-5.002, -3.538, 6.851], [-3.786, -2.704, 6.856], [-7.545, -3.535, 6.866], [-3.792, 0.834, 6.88], [-5.068, 0.054, 6.885], [-2.52, 0.048, 6.902], [-2.518, -3.5, 6.907], [-6.274, -2.747, 6.915], [-1.25, 0.866, 6.919], [-3.903, -4.57, 8.554], [-5.093, -2.032, 8.663], [-1.223, -3.225, 8.698], [-2.546, -0.935, 8.733], [-2.65, -6.886, 8.791], [-3.895, 1.508, 8.84], [-1.926, -5.075, 10.521], [-3.276, -2.71, 10.61], [-0.692, -1.523, 10.649], [-1.973, 0.908, 10.679], [-5.668, -3.845, 10.692], [-4.422, -0.343, 10.709], [-5.093, -2.096, 12.517], [-3.828, 1.475, 12.526], [-2.623, -0.907, 12.526], [-3.869, -4.459, 12.539], [-1.379, -3.287, 12.574], [-2.597, -6.796, 12.583], [-3.208, -2.694, 14.434], [-1.95, 0.865, 14.422], [-0.721, -1.49, 14.439], [-1.975, -5.054, 14.482], [-4.523, -0.284, 14.488], [-5.774, -3.843, 14.5], [-1.327, -3.266, 16.347], [-2.603, -6.851, 16.341], [-3.875, 1.485, 16.377], [-5.107, -2.074, 16.394], [-2.633, -0.88, 16.401], [-3.9, -4.456, 16.4]]}, "structure_relaxed_in_r2scan": {"lattice_angstrom": [[-5.035, 3.561, 0.0], [-2.518, -7.121, 0.0], [0.29, -2.315, 28.859]], "species": ["V", "V", "Pd", "Pd", "Pd", "Pd", "Pd", "V", "Pd", "Pd", "V", "Pd", "C", "C", "C", "C", "C", "C", "C", "C", "C", "C", "C", "C", "C", "C", "C", "C", "C", "C", "C", "C", "C", "C", "C", "C", "C", "C", "C", "C", "C", "C", "C", "C", "C", "C", "C", "C", "C", "C", "C", "C", "C", "C", "C", "C", "C", "C", "C", "C", "C", "C", "C", "C", "C", "C", "C", "C", "C", "C", "C", "C", "C", "C", "C", "C", "C", "C", "C", "C", "C", "C", "C", "C", "C", "C", "C", "C", "C", "C", "C", "C", "C", "C", "C", "C", "C", "C", "C", "C", "C", "C", "C", "C", "C", "C", "C", "C", "C", "C", "C", "C", "C", "C", "C", "C", "C", "C", "C", "C", "C", "C", "C", "C", "C", "C", "C", "C", "C", "C", "C", "C", "Pd", "Pd", "V", "Pd", "V", "Pd", "Pd", "Pd", "Pd", "Pd", "V", "V", "Pd", "Pd", "V", "V", "Pd", "Pd", "Pd", "Pd", "V", "V", "Pd", "Pd", "Pd", "Pd", "V", "V", "Pd", "Pd"], "cartesian_positions_angstrom": [[-3.422, -0.386, -10.612], [-4.67, -3.991, -10.757], [-5.882, -1.644, -10.636], [-4.546, 1.99, -10.572], [-2.063, -2.768, -10.638], [-3.411, -6.344, -10.569], [-3.988, -2.272, -8.874], [-2.666, -4.561, -8.804], [-2.661, 1.351, -8.658], [-5.319, 0.222, -8.632], [-1.602, -1.016, -8.774], [-6.546, -3.283, -8.517], [-6.328, -1.77, -6.882], [-3.816, -5.276, -6.856], [-5.059, -0.943, -6.896], [-5.056, -4.491, -6.79], [-2.545, -4.493, -6.846], [-3.772, -1.722, -6.875], [-3.771, 1.835, -6.834], [-2.5, -0.943, -6.887], [-5.014, 2.652, -6.874], [-1.225, -1.755, -6.88], [-1.267, 0.868, -5.688], [-3.777, -2.669, -5.681], [-6.305, -2.671, -5.654], [-5.044, -3.511, -5.666], [-2.519, -7.105, -5.666], [-2.514, -0.001, -5.682], [-3.781, 0.855, -5.68], [-2.52, -3.544, -5.675], [-5.043, -0.003, -5.674], [-1.251, -2.686, -5.681], [-5.039, -4.454, -4.405], [-3.781, -5.34, -4.411], [-5.041, 2.67, -4.407], [-6.3, -1.774, -4.4], [-2.515, -0.893, -4.409], [-5.036, -0.894, -4.404], [-3.776, -1.776, -4.407], [-2.522, -4.446, -4.404], [-3.783, 1.778, -4.408], [-1.259, -1.784, -4.407], [-2.518, 0.0, -3.147], [-3.777, -2.67, -3.147], [-5.036, -3.561, -3.147], [-3.777, 0.89, -3.147], [0.0, 0.0, -3.147], [-1.259, -2.67, -3.147], [-2.518, -3.561, -3.147], [-1.259, 0.89, -3.147], [-5.036, 0.0, -3.147], [-6.294, -2.67, -3.147], [-3.777, -5.341, -1.888], [-2.518, -0.89, -1.888], [-3.777, -1.78, -1.888], [-5.036, -4.451, -1.888], [-6.294, -1.78, -1.888], [-5.036, 2.67, -1.888], [-1.259, -1.78, -1.888], [-2.518, -4.451, -1.888], [-3.777, 1.78, -1.888], [-5.036, -0.89, -1.888], [-2.518, -3.561, -0.629], [-1.259, 0.89, -0.629], [-2.518, 0.0, -0.629], [-3.777, -2.67, -0.629], [-5.036, 0.0, -0.629], [-6.294, -2.67, -0.629], [0.0, 0.0, -0.629], [-1.259, -2.67, -0.629], [-5.036, -3.561, -0.629], [-3.777, 0.89, -0.629], [-1.259, -1.78, 0.629], [-2.518, -4.451, 0.629], [-3.777, -5.341, 0.629], [-2.518, -0.89, 0.629], [-3.777, 1.78, 0.629], [-5.036, -0.89, 0.629], [-6.294, -1.78, 0.629], [-5.036, 2.67, 0.629], [-3.777, -1.78, 0.629], [-5.036, -4.451, 0.629], [0.0, 0.0, 1.888], [-1.259, -2.67, 1.888], [-2.518, -3.561, 1.888], [-1.259, 0.89, 1.888], [-5.036, -3.561, 1.888], [-3.777, 0.89, 1.888], [-5.036, 0.0, 1.888], [-6.294, -2.67, 1.888], [-2.518, 0.0, 1.888], [-3.777, -2.67, 1.888], [-6.294, -1.78, 3.147], [-5.036, 2.67, 3.147], [-1.259, -1.78, 3.147], [-2.518, -4.451, 3.147], [-3.777, -1.78, 3.147], [-5.036, -4.451, 3.147], [-3.777, 1.78, 3.147], [-5.036, -0.89, 3.147], [-3.777, -5.341, 3.147], [-2.518, -0.89, 3.147], [-3.773, -2.67, 4.408], [-5.036, -3.555, 4.402], [-1.255, -2.665, 4.408], [-0.003, -0.005, 4.403], [-2.522, 0.002, 4.405], [-1.259, 0.884, 4.401], [-3.779, 0.889, 4.408], [-6.296, -2.674, 4.409], [-5.036, 0.004, 4.408], [-2.51, -3.555, 4.404], [-1.269, -1.762, 5.681], [-5.028, -4.496, 5.66], [-5.035, 2.653, 5.673], [-3.766, -5.335, 5.651], [-3.78, -1.742, 5.676], [-2.515, -0.888, 5.676], [-3.776, 1.783, 5.679], [-5.046, -0.889, 5.68], [-2.518, -4.46, 5.666], [-6.29, -1.759, 5.684], [-1.292, -2.698, 6.876], [-5.014, -3.524, 6.792], [-3.788, -2.72, 6.831], [-7.525, -3.517, 6.842], [-3.784, 0.836, 6.874], [-5.055, 0.053, 6.887], [-2.496, 0.06, 6.892], [-2.544, -3.534, 6.876], [-6.256, -2.734, 6.859], [-1.226, 0.884, 6.88], [-3.553, -4.689, 8.5], [-4.891, -2.176, 8.645], [-0.938, -3.376, 8.783], [-2.247, -1.067, 8.646], [-2.386, -6.964, 8.795], [-3.592, 1.426, 8.866], [-1.644, -5.178, 10.554], [-3.029, -2.829, 10.572], [-0.468, -1.623, 10.643], [-1.695, 0.812, 10.637], [-5.427, -3.963, 10.744], [-4.154, -0.446, 10.611], [-4.83, -2.171, 12.481], [-3.602, 1.356, 12.486], [-2.362, -0.999, 12.502], [-3.644, -4.542, 12.519], [-1.143, -3.377, 12.559], [-2.353, -6.9, 12.569], [-2.993, -2.768, 14.388], [-1.743, 0.781, 14.392], [-0.494, -1.579, 14.409], [-1.759, -5.126, 14.448], [-4.3, -0.378, 14.465], [-5.548, -3.923, 14.466], [-1.114, -3.332, 16.294], [-2.419, -6.924, 16.289], [-3.651, 1.394, 16.336], [-4.928, -2.146, 16.356], [-2.459, -0.976, 16.371], [-3.685, -4.499, 16.374]]}}], "run_times": ["structure search with the learned potential PET-MAD, 2 runs (162 to 216 atoms): 866 to 1,315 s each on 16 vCPUs (AMD EPYC).", "r²SCAN relaxation in our DFT code (162 atoms): 484 s on 16 vCPUs (Intel Xeon).", "r²SCAN single point in our DFT code (162 atoms): 583 s on 16 vCPUs (Intel Xeon)."]}